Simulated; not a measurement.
{"formula": "CsBeF3", "space_group": "Pnma", "property": "lattice thermal conductivity", "of": {"temperature_K": 600}, "method": {"name": "the phonons' Boltzmann equation with three-phonon, four-phonon and isotope scattering, and wave-like tunnelling between branches, on forces from r²SCAN", "program": "The DFT code, phono3py 4.13 and FourPhonon 1.3, with our own scripts for the force constants", "known_error": "In our tests near 300 K, some in PBEsol, crystals that were too anharmonic for this method or had imaginary modes came out at 0.3 to 4 times the measured value."}, "notes": ["An element's sites are numbered in the order in which the structure lists them.", "Wavevectors q are in the reciprocal axes of the conventional cell.", "The remaining notes are on the crystal's structure and ground state.", "The gap of a halide in r²SCAN is typically 25 to 35% too narrow, by our tests."], "caution": "Some of these results are doubtful; see the notes after them.", "values": {"conductivity_W_per_m_K": null}, "structure": {"cell": {"a": 4.823, "b": 6.047, "c": 12.523}, "sites": [["Cs", "4c", 0.2337, 0.25, 0.105], ["Be", "4c", 0.319, 0.25, 0.8203], ["F", "4c", 0.1409, 0.25, 0.7135], ["F", "8d", 0.2368, 0.5392, 0.382]], "relaxed_in": "r²SCAN", "starting_structure": "a calculated one from the Materials Cloud three-dimensional crystals database, as copied in the data set Massive Atomic Diversity"}, "ground_state": {"method": "r²SCAN", "program": "dft", "energy_above_hull_meV_per_atom": 0, "magnetic_order": "none"}, "notes_on_the_results": {"notes": ["The conductivity isn't settled, since at 600 K the calculated widths of its phonons are on average 43.6% of their frequencies, counting none as over 100%, and we trust this perturbation theory only up to 8%. Without four-phonon scattering, whose calculated rates are unsure once they are so high, the mean width would be 17.5%. The fitted force constants give no imaginary phonon.", "The solution itself came to 0.65 W/(m K), as a mean over directions. That and the figures below may be far off, and count as no values. In our tests, crystals that were too anharmonic mostly came out at 0.4 to 0.9 times their measured conductivities, but CuI at 4 times. The force constants were fitted to the forces in 70 randomly displaced supercells, with Born charges found by perturbation theory with r²SCAN.", "By direction, the solution came to 0.87 W/(m K) along a, 0.56 along b and 0.51 along c.", "The heat capacity is 2.09 MJ/(m³ K). In displacements as large as classical thermal motion's, the cubic forces are 29% of the harmonic ones. The strongest bonds set that figure, which says little of a loosely held atom. Over all the modes, most of which carry little heat, the phonons' widths are on average 43.6% of their frequencies, and would be 17.5% without four-phonon scattering. Four-phonon collisions make 49% of the scattering of those that carry the heat.", "Half of the heat is carried by phonons below 368 cm⁻¹, and nine tenths below 551, in a spectrum that reaches 993 and whose widest gap runs from 732 to 796. Half is carried by free paths of over 0.44 nm, in modes that hold 9.0% of the heat capacity. Half is carried by phonons that are faster than 2.0 km/s, and half by those that live longer than 0.23 ps. These medians follow whichever modes still carry the heat, so more scattering can raise them.", "By frequency, in steps of 100 cm⁻¹ from zero, the shares of the heat are 22, 7, 11, 25, 18, 8 and 4%, with 4% above 700. By branch, counted from the lowest at each wavevector, the first 6 carry 3, 2, 2, 7, 2 and 1%, and the other 54 together 82%.", "These are the 8 modes with the largest shares of the heat on this mesh of 297 wavevectors, each with its number of equivalent wavevectors, its frequency, speed and lifetime, and their joint share: branch 4 at q = (1/11, 0, 1/3), ×4, 29 cm⁻¹, 2.9 km/s, 2.5 ps, 3.2%; branch 4 at q = (1/11, 0, 0), ×2, 22 cm⁻¹, 3.4 km/s, 2.6 ps, 1.9%; branch 4 at q = (0, 1/9, 0), ×2, 21 cm⁻¹, 3.3 km/s, 1.6 ps, 1.1%; branch 5 at q = (1/11, 0, 1/3), ×4, 30 cm⁻¹, 1.6 km/s, 2.0 ps, 0.5%; branch 45 at q = (3/11, 4/9, 1/3), ×8, 497 cm⁻¹, 3.0 km/s, 0.32 ps, 0.5%; branch 46 at q = (2/11, 1/3, 1/3), ×8, 479 cm⁻¹, 2.9 km/s, 0.32 ps, 0.5%; branch 2 at q = (0, 1/9, 0), ×2, 16 cm⁻¹, 2.5 km/s, 1.2 ps, 0.5%; branch 1 at q = (1/11, 1/9, 0), ×4, 9 cm⁻¹, 1.5 km/s, 1.7 ps, 0.4%. The modes nearest Γ also stand for the longer waves that the mesh misses, so their shares, and those of the lowest frequencies, depend on the mesh. The four-phonon rates are sampled at random, so the lifetime and share of a mode that is scattered mostly that way can be far off.", "It would be 57% higher without four-phonon scattering, the same with one isotope of each element, and 1% lower by relaxation times, which treat every collision as resisting the flow. Tunnelling between modes gives 70% of it, or 0.46 W/(m K), which is left out of the shares of the heat above. In grains of 100 nm, whose walls scatter every phonon, it is 0.65 W/(m K), or 100% as much. That includes 0.46 W/(m K) of tunnelling, which was calculated again with the walls' scattering added to the modes' widths. Of the heat in those grains, tunnelling aside, half is carried below 370 cm⁻¹ and nine tenths below 551, and the lowest three branches carry 8%. With tunnelling, the conductivity within such a grain is 0.86 W/(m K) along a, 0.56 along b and 0.51 along c. Tunnelling isn't calculated again for the mean values without four-phonon scattering and with one isotope of each element, but is held at 0.46 W/(m K).", "By the fitted force constants, the lowest optical mode at Γ is 9 cm⁻¹, moving the atoms mostly along b, with 68% of its kinetic energy on Cs and 31% on F (30% on F2); and the lowest mode of the waves that double the cell, at q = (0, 0, 1/2), is 5 cm⁻¹, moving the atoms mostly along b, with 67% of its kinetic energy on Cs and 29% on F (22% on F2). Under 40 cm⁻¹ the fit can be off by tens of cm⁻¹, and can hide a weak instability. A mode can be low because its atoms are heavy, so these shares needn't show which atom is held most loosely.", "At 600 K its phonons are strongly damped. Heat then also shifts their frequencies, which is left out, and can change the value by a third or more. The widths and the four-phonon share may be too high, and the conductivity too low, since the crystal has stiff bonds, with phonons up to 993 cm⁻¹, and where such bonds swing, as in a molecular ion, this method can overstate four-phonon scattering.", "In its harmonic spectrum, by frozen waves, a mode at Γ or on the zone's boundary is too soft, beside the calculation's noise, to be sure of its frequency or that it's real.", "The remaining notes are on the crystal's structure and ground state.", "The crystal's relaxation began in space group P2_12_12_1 with 20 atoms in the primitive cell, and ended within 0.03 Å of the higher symmetry of space group Pnma."]}, "run_times": {"this_property": ["Drawing of randomly displaced supercells: 2 s on 4 vCPUs (AMD EPYC).", "r²SCAN single point, 60 runs: from 6 s (60 atoms, 4 k-points) to 18 s (100 atoms, 6 k-points) on 16 vCPUs (AMD EPYC), summing to 9.8 min.", "r²SCAN single point, 14 runs: from 13 s (60 atoms, 3 k-points) to 23 s (80 atoms, 2 k-points) on 4 vCPUs (AMD EPYC), summing to 4.5 min.", "r²SCAN DFPT permittivity and Born charges with their ground state (20 atoms, 24 k-points, further k-points of its own for the field's response): 12 s on 16 vCPUs (AMD EPYC).", "phono3py and FourPhonon, phonon Boltzmann transport with three-phonon scattering and randomly sampled four-phonon processes, after a fit of force constants to given forces (20 atoms, 297 three-phonon q-points): 4.6 min on 16 vCPUs (Intel Xeon).", "Together these used 4.2 vCPU-hours."]}}